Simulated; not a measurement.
{"formula": "ZrP2O7", "space_group": "P2_1/c", "property": "spin–orbit splittings at the band edges", "method": {"name": "r²SCAN with spin–orbit coupling", "program": "dft", "known_error": "In our tests on 11 semiconductors with no atom heavier than tellurium, r²SCAN's split-off energies were typically 5% under the measured ones (in Carrier and Wei, arXiv:cond-mat/0403409), while its gaps are usually too narrow, and its spin splittings have had only one test against measurement (Sakano et al., arXiv:1205.3005)."}, "notes": ["The bands, and so the gap, were made self-consistent with spin–orbit coupling, with no atom moved.", "The crystal has an inversion, which with time reversal keeps every level twofold, so no band's spins are split.", "Coordinates of k are in the reciprocal axes of the conventional cell.", "The remaining notes are on the crystal's structure and ground state.", "The gap in r²SCAN is typically 20 to 30% too narrow, by our tests."], "structure": {"cell": {"a": 5.395, "b": 12.937, "c": 10.161, "beta": 122.13}, "sites": [["Zr", "4e", 0.0988, 0.1486, 0.3401], ["P", "4e", 0.3179, 0.6891, 0.5688], ["P", "4e", 0.4273, 0.0268, 0.6947], ["O", "4e", 0.1191, 0.6757, 0.3952], ["O", "4e", 0.1762, 0.7467, 0.1359], ["O", "4e", 0.1801, 0.5252, 0.1986], ["O", "4e", 0.3203, 0.1144, 0.5779], ["O", "4e", 0.36, 0.5751, 0.6367], ["O", "4e", 0.3852, 0.0502, 0.3259], ["O", "4e", 0.3831, 0.2297, 0.8848]], "relaxed_in": "r²SCAN", "starting_structure": "a guess, made by putting other elements into another crystal's structure, and relaxing or resizing it with learned potentials"}, "values": {"r²SCAN_gap_without_the_coupling_eV": 5.15, "r²SCAN_gap_with_the_coupling_eV": 5.14, "valence_top_at": "zone-boundary point k = (0, 0.5, 0)", "conduction_bottom_at": "Γ", "valence_spin_splitting_meV": 0, "valence_spin_splitting_coefficient_α_eV_Å": 0, "conduction_spin_splitting_meV": 0, "conduction_spin_splitting_coefficient_α_eV_Å": 0}, "ground_state": {"method": "r²SCAN", "program": "dft", "energy_above_hull_meV_per_atom": 0, "magnetic_order": "none"}, "notes_on_the_results": {"notes": ["Without the coupling, neither edge is a threefold level that lies clear of the other bands, so no split-off energy is given."]}, "run_times": {"this_property": ["r²SCAN+SOC single point with band energies (40 atoms, 24 k-points, with a search for the band edges over many further k-points): 20 s on 16 vCPUs (AMD EPYC)."]}}